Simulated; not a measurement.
{"formula": "Rb2CeNp2S6", "space_group": "C2/m", "property": "relaxed structure and formation energy", "method": {"name": "r²SCAN+rVV10", "program": "dft", "known_error": "On compounds of Pa to Cm in our tests, with or without rVV10, it missed over 50 measured formation enthalpies by 0.07 to 0.08 eV per atom and 147 volumes by 2.2% on average."}, "notes": ["A learned potential took the relaxation's first steps, and DFT finished it. No distortion of lower symmetry was looked for, except any that an order of spins or orbitals brings, so the crystal may be unstable against one.", "The values with spin–orbit coupling rest on a further run, with no atom moved and the spins started along c. All the others leave it out. With Pa to Cm we haven't tested the coupling's effect on the formation energy against measurement, and it can differ much between functionals and between programs.", "The hull is built from a list of measured and predicted phases of these elements, in the same method. Most of those were relaxed by a learned potential and then loosely by DFT, which in a few left the potential's cell as it was.", "In our tests the cohesive energies of Th to Cm missed by up to 1 eV per atom.", "A label such as S1 counts that element's sites, in the structure's order.", "The formation energy is relative to bcc Rb, fcc Ce, α-Np and orthorhombic S₈.", "Our list of phases has no other structure of this formula, so none was compared.", "r²SCAN leaves the 4f electron of trivalent Ce at the Fermi level, which can make an insulator a metal. A partly filled 4f shell has several states in r²SCAN, and a calculation can end in one that is up to 0.1 eV per atom above the lowest.", "A partly filled 5f shell has several states in r²SCAN, and a calculation can end in one that is up to 0.1 eV per atom above the lowest, with another gap and another ranking of the magnetic orders.", "The moments on neptunium are the spins alone, without the orbital moment, which opposes the spin and is usually as large or larger. The real moments on neptunium, and their order, may be quite different, or they may vanish.", "Neptunium has no stable isotope, so this crystal is radioactive.", "r²SCAN+rVV10 can choose the wrong magnetic order, or give one to a crystal that really has none.", "The moment on Ce is the spin alone, without the orbital moment, which opposes the spin and is usually larger."], "caution": "Some of these results are doubtful; see the notes after them.", "values": {"formation_energy_eV_per_atom": -1.974, "energy_above_hull_meV_per_atom": 25, "cohesive_energy_eV_per_atom": 5.09, "band_gap_eV": 0.22, "gap_is_direct": false, "least_direct_gap_eV": 0.27, "density_g_per_cm3": 4.82, "volume_Å3_per_atom": 30.64, "magnetic_order": "ferromagnetic", "kind_of_order_is_decided_in_this_method": false, "net_moment_μB_per_formula_unit": 8.0, "formation_energy_with_spin_orbit_eV_per_atom": -1.95, "band_gap_with_spin_orbit_eV": 0.17, "dimensions_of_bonding": 3, "is_polar": false, "nearest_neighbours_Å": {"Ce–S": 2.77, "Np–S": 2.78, "Rb–S": 3.36}, "neighbours": {"Rb": "6 S at 3.36 Å", "Ce": "6 S (2 at 2.77 and 4 at 2.79 Å) [CeS₆ octahedron, angles 85 to 95°]", "Np": "6 S (4 at 2.78 and 2 at 2.79 Å) [NpS₆ octahedron, angles 85 to 96°]", "S1": "1 Ce at 2.77 Å, 2 Np at 2.78 Å and 2 Rb at 3.36 Å", "S2": "2 Np at 2.78 and 2.79 Å, 1 Ce at 2.79 Å and 2 Rb at 3.36 Å"}, "lowest_mixture_of_other_formulas": [{"formula": "Np3S5", "space_group": "Pnma", "share_of_atoms": 0.364, "formation_energy_eV_per_atom": -2.07, "structure_is_from": "the Materials Project"}, {"formula": "RbCeS2", "space_group": "R-3m", "share_of_atoms": 0.364, "formation_energy_eV_per_atom": -2.128, "structure_is_from": "the Materials Project"}, {"formula": "Rb2NpS3", "space_group": "C2/m", "share_of_atoms": 0.273, "formation_energy_eV_per_atom": -1.73, "structure_is_from": "Alexandria"}], "energy_above_that_mixture_meV_per_atom": 25}, "structure": {"cell": {"a": 7.101, "b": 12.3, "c": 8.069, "beta": 106.96}, "sites": [["Rb", "4g", 0, 0.1669, 0], ["Ce", "2c", 0, 0, 0.5], ["Np", "4h", 0, 0.3342, 0.5], ["S", "4i", 0.2682, 0, 0.3096], ["S", "8j", 0.2286, 0.1679, 0.6895]], "relaxed_in": "r²SCAN+rVV10", "before_relaxation": {"source": "a calculated one from the Alexandria database", "space_group": "C2/m", "cell": {"a": 7.069, "b": 12.303, "c": 8.174, "beta": 106.6}, "sites": [["Rb", "4g", 0, 0.1659, 0], ["Ce", "2c", 0, 0, 0.5], ["Np", "4h", 0, 0.3343, 0.5], ["S", "4i", 0.2782, 0, 0.3143], ["S", "8j", 0.2298, 0.172, 0.6844]]}}, "notes_on_the_results": {"notes": ["Through its 6 S, Ce shares edges with 6 Np. Through its 6 S, Np shares edges with 3 Ce and 3 Np. That count leaves out Rb.", "The magnetic order is undecided, since the lowest states are too close to rank with confidence.", "The band gap is indirect, from a point near k = (0, 0.67, 0) to the zone-boundary point k = (0, 1, 0). At their nearest, the two edges' k-points lie 0.17 Å⁻¹ apart. Both edges of the gap belong to the majority spin. The least direct gap within one spin lies at a point near k = (0, 0.89, 0). r²SCAN puts the filled 5f levels of neptunium too high and the empty ones too low, so the real gap may be much wider than r²SCAN's. Here k is in the reciprocal axes of the conventional cell.", "Spin–orbit coupling changes the gap by at most a third, and on average narrows the direct gaps by under a third of the least one, so the bands are taken not to be inverted by it.", "A run with spin–orbit coupling can settle in several states, so it was started both afresh and from the saved density of a run without the coupling. The start from the density gives the values with the coupling, since it ended 25 meV per Ce or Np atom below the fresh start, which had no gap, or one under 0.05 eV. These starts can't rule out a still lower state. Each run that read the density was on the DFT code, and its time includes a repeat of the run that saved it."]}, "run_times": {"relaxation_and_ground_state": ["The learned potential PET-OMat, first guess at the structure, which DFT may not use (11 atoms): 7 s on 4 vCPUs (Intel Xeon).", "r²SCAN+rVV10 single point, 7 runs (11 atoms, spin-polarised): from 36 s (40 k-points, light settings) to 7.0 min (30 k-points) on 4 vCPUs, summing to 12 min.", "r²SCAN+rVV10 single point, 17 runs (spin-polarised): from 22 s (22 atoms, 20 k-points, light settings) to 11 min (44 atoms, 12 k-points, light settings) on 16 vCPUs, summing to 48 min.", "r²SCAN+rVV10 relaxation (11 atoms, 4×4×4 k-mesh, spin-polarised, 6 steps): 6.3 min on 16 vCPUs (Intel Xeon).", "r²SCAN+rVV10 single point with band energies, 4 runs (11 atoms, spin-polarised): from 72 s (40 k-points, bands at 16 k-points) to 2.2 min (108 k-points, bands at 133 k-points) on 16 vCPUs (Intel Xeon), summing to 6.8 min.", "r²SCAN+rVV10+SOC single point with band energies (11 atoms, 40 k-points, bands at 16 k-points): 4.8 min on 16 vCPUs (Intel Xeon).", "r²SCAN+rVV10+SOC single point with band energies, 2 runs (11 atoms, 40 k-points): 17 min (bands at 16 k-points) and 36 min (with a search for the band edges over many further k-points) on 4 vCPUs (Intel Xeon).", "Together these used 22 vCPU-hours."]}}